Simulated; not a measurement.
{"formula": "Y2RhPt3Al4", "space_group": "P-4m2", "property": "optical response and colour of a metal", "method": {"name": "r²SCAN", "program": "dft", "known_error": "In our tests on 21 metals, its reflectance near 633 nm missed the measured one by 4 percentage points in the median, but by 19 to 28 in copper, TiN and AuAl₂, and in an earlier test by 38 in VN."}, "notes": ["The spectrum is that of independent particles, without local fields or spin–orbit coupling. The free electrons' damping isn't calculated, but taken as 0.1 eV. The transitions between bands are smeared by 0.1 eV, and their lifetimes, which would smooth peaks and dips, are left out.", "A reflectance is a flat surface's at normal incidence, and the colour is that of its mirror reflection in daylight. They and ε are means over polarisations. The film is free-standing and has that mean ε, and the sunlight is AM1.5G. The sphere is far smaller than the wavelength, and a value for a range is a mean over photon energy.", "The lowest plasmon is taken as the first energy at which ε₁ rises through zero with an ε₂ under 2, or under 5 if that zero is sharp. The strongest peak of energy loss can lie far higher. Over 8 eV ε₁ often grazes zero, so the plasmon can be many eV wide, and another zero could have counted. Its energy hasn't been tested against measurement."], "structure": {"cell": {"a": 4.195, "c": 10.272}, "sites": [["Y", "2g", 0, 0.5, 0.2462], ["Rh", "1a", 0, 0, 0], ["Pt", "1b", 0.5, 0.5, 0], ["Pt", "2g", 0, 0.5, 0.6365], ["Al", "1c", 0.5, 0.5, 0.5], ["Al", "1d", 0, 0, 0.5], ["Al", "2g", 0, 0.5, 0.8745]], "relaxed_in": "r²SCAN", "starting_structure": "a calculated one from the Alexandria database"}, "values": {"unscreened_plasma_energy_of_free_electrons_eV": 4.29, "least_unscreened_plasma_energy_over_polarisations_eV": 3.48, "polarisation_of_plasmon_and_onset": "across c", "lowest_plasmon_eV": 15.94, "interband_onset_eV": null, "reflectance_percent": {"450 nm": 50, "550 nm": 53, "633 nm": 60, "650 nm": 60}, "permittivity_at_633_nm": {"ε1": -6.4, "ε2": 16}, "interband_ε2": {"0.5 eV": 69, "0.75 eV": 46, "1 eV": 35, "1.25 eV": 25, "1.5 eV": 20, "2 eV": 15, "3 eV": 7.5, "5 eV": 6.8}, "plasmonic_quality_−ε1/ε2_at_633_nm": 0.4, "colour_CIELAB": {"L*": 79, "a*": 3, "b*": 6, "C*": 6}, "sunlight_absorbed_by_an_opaque_piece_percent": 38, "daylight_through_a_10_nm_film_percent": 33, "width_of_hyperbolic_range_eV": 0.0, "absorption_of_a_small_sphere_in_water_um2_per_um3": {"400 to 700 nm": 24, "700 to 1350 nm": 5.7}, "mean_interband_ε2_from_800_to_2500_nm": 36}, "ground_state": {"method": "r²SCAN", "program": "dft", "energy_above_hull_meV_per_atom": 33, "magnetic_order": "none"}, "notes_on_the_results": {"notes": ["The free electrons' plasma energy is 4.29 eV (4.6 across c and 3.5 along c). The plasmon is given for light polarised across c, where the crystal conducts best. That polarisation's ε₁ first rises through zero at 3.30 eV, but with an ε₂ of 6.3 that is too damped to count as a plasmon. The lowest zero that is sharp, or has little loss, is the plasmon at 15.94 eV.", "Up to 8 eV, the mean ε₂ of the transitions between bands has a local peak of 9.0 at 3.7 eV. For light polarised across c, the ε₂ of the transitions between bands is already over 1 at 0.3 eV, the lowest energy that is looked at, so no onset is given. A clear window, in which it stays under 1 just above the plasmon, is looked for only where the plasmon lies under 5 eV.", "At 633 nm, by axis, ε is −4.0 + 18i across c and −11 + 12i along c. Depending on the polarisation, it reflects 57% across c and 68% along c, a contrast of 12 points by the unrounded values.", "Between 0.5 and 5 eV, a small sphere of it in water absorbs with its most prominent peak at 3.18 eV, where its cross-section for each volume is 42 μm² per μm³ and ε is −2.0 + 6.6i for the polarisation that absorbs most. By 5 eV that cross-section has risen further, to 62. The sphere's plasmon needs ε₁ near −3.5 and a small ε₂.", "From 4.22 eV to 5.89 eV, ε₁ is negative for one polarisation and positive for another, and that is the widest of several such stretches. But to count as hyperbolic it has to be larger in size than ε₂ in both, and no such range is 0.05 eV wide. Within that stretch it comes nearest at 5.36 eV, where ε is 1.0 + 6.7i across c and −1.2 + 7.7i along c."]}, "run_times": {"this_property": ["r²SCAN single point with independent-particle optics (10 atoms, 384 k-points, 192-point k-mesh for the optics, 140 bands, k·p interpolation between the k-points): 87 s on 4 vCPUs (Intel Xeon)."]}}